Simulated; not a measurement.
{"formula": "C16H20Cl2N4O4", "space_group": "C2", "property": "effective masses", "method": {"name": "r²SCAN+rVV10 without spin–orbit coupling or phonons, as the bare bands' conductivity masses, averaged over each edge's carriers at 300 K", "program": "The DFT code and BoltzTraP2 26.3.1"}, "notes": ["A carrier's mass is the harmonic mean over directions.", "The distance to the next band is the least at one k-point, among the states within 0.1 eV of the edge.", "Coordinates of k are in the reciprocal axes of the conventional cell.", "The remaining notes are on the crystal's structure and ground state.", "In a crystal of molecules, the gap in r²SCAN+rVV10 was typically 35 to 45% narrower than by G₀W₀ in our tests."], "structure": {"cell": {"a": 12.986, "b": 7.414, "c": 9.433, "beta": 104.64}, "sites": [["C", "4c", 0.0607, 0, 0.0337], ["C", "4c", 0.0838, 0.9925, 0.1976], ["C", "4c", 0.1194, 0.8756, 0.4199], ["C", "4c", 0.1197, 0.064, 0.433], ["C", "4c", 0.1405, 0.7627, 0.5413], ["C", "4c", 0.1417, 0.1469, 0.5697], ["C", "4c", 0.163, 0.8453, 0.6772], ["C", "4c", 0.1637, 0.034, 0.6909], ["H", "4c", -0.0023, 0.4782, 0.145], ["H", "4c", 0.0952, 0.1245, 0.0017], ["H", "4c", 0.0899, 0.7106, 0.2262], ["H", "4c", 0.0933, 0.2655, 0.2594], ["H", "4c", 0.1064, 0.476, 0.0985], ["H", "4c", 0.1395, 0.6174, 0.5295], ["H", "4c", 0.142, 0.2921, 0.5828], ["H", "4c", 0.178, 0.8514, 0.0096], ["H", "4c", 0.1791, 0.762, 0.7746], ["H", "4c", 0.182, 0.0944, 0.799], ["O", "4c", 0.0757, 0.4815, 0.1839], ["O", "4c", 0.0999, 0.8436, 0.9826], ["N", "4c", 0.097, 0.8383, 0.2722], ["N", "4c", 0.097, 0.131, 0.2912], ["Cl", "4c", 0.1655, 0.4308, 0.911]], "relaxed_in": "r²SCAN+rVV10", "starting_structure": "a measured one from the Crystallography Open Database"}, "values": {"electron_mass_mₑ": 3.9, "electron_masses_by_direction_mₑ": {"at 14° from the normal to the ab plane": 1.6, "along b": 12, "at 14° from a": 13}, "electron_density_of_states_mass_mₑ": 4.8, "effective_density_of_conduction_states_at_300_K_per_cm3": 2.6e+20, "conduction_bottom_at": "zone-boundary point k = (0, 0, 0.5)", "distance_to_the_next_conduction_band_eV": 0.41, "hole_mass_mₑ": 6.2, "hole_masses_by_direction_mₑ": {"at 12° from [101]": 3.6, "at 6° from [10−1]": 8.9, "along b": 11}, "hole_density_of_states_mass_mₑ": 7.8, "effective_density_of_valence_states_at_300_K_per_cm3": 5.4e+20, "valence_top_at": "zone-boundary point k = (0.5, 0.5, 0)", "distance_to_the_next_valence_band_eV": 0.01}, "ground_state": {"method": "r²SCAN+rVV10", "program": "dft", "energy_above_hull_meV_per_atom": 168, "magnetic_order": "none"}, "notes_on_the_results": {"on_the_method": {"known_error": "We have no test on crystals of molecules or on bands as narrow as its electrons' and holes', whose masses depend strongly on the functional, and whose real carriers often hop as small polarons."}}, "run_times": {"this_property": ["r²SCAN+rVV10 single point with band energies, 5 runs (46 atoms, 3×3×3 k-mesh): from 15 s (bands at 40 k-points) to 57 s (bands at 320 k-points) on 16 vCPUs (AMD EPYC), summing to 3.3 min.", "BoltzTraP2, band interpolation and Boltzmann transport (46 atoms, 7 bands, 544 irreducible k-points): 6 s on 4 vCPUs (AMD EPYC).", "Together these used 53 vCPU-minutes."]}}